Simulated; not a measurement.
{"formula": "CuCrSbO6", "space_group": "P4_2nm", "property": "Mössbauer parameters", "of": {"nucleus": "121Sb"}, "method": {"name": "r²SCAN", "program": "dft", "known_error": "In our tests its isomer shifts missed 16 measured ones by 0.5 mm/s on average, and its quadrupole couplings missed 83 measured ones of various elements, three of them Sb's, by 10% in the median."}, "notes": ["The parameters are for atoms at rest. Velocities are for the γ ray of 37.13 keV. They are calculated without the U, on the structure and in the magnetic order that r²SCAN+U gave. The coupling is eQVzz, for the ground level's tabulated quadrupole moment Q of −543 mb (Stone, IAEA, INDC(NDS)-0833, 2021).", "The hyperfine field rests on the calculated magnetic order, leaves out its orbital and dipolar parts, and isn't given as a value. At Sb in Pd₂MnSb it was 15% too large (Phys. Rev. C 13, OSTI 7362589).", "The isomer shift is against InSb, from the density at the nucleus by a straight line that is fitted to the measured shifts of 16 sites. In our tests that line put InSb itself at +0.47 mm/s, and not at zero. How well it ranks similar crystals hasn't been tested.", "Spin–orbit coupling is left out, which can move the gradients at and beside Sb. In our tests it moved some heavy elements' by next to nothing, and Bi's in Bi₂Se₃ by over half.", "The gradients are those of the magnetic state, whose order, uneven filling of the orbitals or slight distortion can give a site a gradient or an asymmetry that the structure's symmetry forbids.", "The remaining notes are on the crystal's structure and ground state.", "In our tests on ten oxides and oxychlorides of divalent Cu, the gap in r²SCAN with a U missed measured ones by 0.4 eV on average, and was from 1.0 too narrow to 0.4 too wide.", "r²SCAN+U can choose the wrong magnetic order, or give one to a crystal that really has none."], "caution": "The crystal's structure or ground state is in some doubt; see the notes after the results.", "structure": {"cell": {"a": 4.513, "c": 9.052}, "sites": [["Cu", "2a", 0, 0, 0], ["Cr", "2a", 0, 0, 0.3329], ["Sb", "2a", 0, 0, 0.6654], ["O", "4c", 0.1921, 0.1921, 0.1711], ["O", "4c", 0.1934, 0.1934, 0.4949], ["O", "4c", 0.2044, 0.2044, 0.8315]], "relaxed_in": "r²SCAN+U (U = 3 eV on Cu and 1 eV on Cr)", "starting_structure": "a calculated one from the Alexandria database"}, "values": {"sites": {"Sb": {"isomer_shift_mm_per_s": 7.96, "quadrupole_coupling_mm_per_s": -2.17, "Vzz_1e21_V_per_m2": 4.94, "asymmetry": 0.09, "Vzz_axis": "at right angles to c", "contact_hyperfine_field_T": null}}}, "ground_state": {"method": "r²SCAN+U", "program": "dft", "energy_above_hull_meV_per_atom": 99, "magnetic_order": "ferrimagnetic"}, "notes_on_the_results": {"notes": ["At Sb the calculation gives a contact hyperfine field of size 33.5 T.", "By Löwdin's projections, Sb's valence shell holds 0.99 s and 1.74 p electrons, of which the p orbital along the axis of Vzz holds 0.57 electrons, and the two across it 0.58 each on average. These counts move charge from anions to cations, so they compare only between sites with like neighbours, and to about 0.03 electron. In our tests an imbalance of under 0.2 electron followed the gradient poorly. In a few test crystals an s electron was worth about −19 mm/s of shift, and a p electron +1.", "The remaining notes are on the crystal's structure and ground state.", "The electrons with a U may settle in several states, and this is the lowest that a search found in this cell."]}, "run_times": {"this_property": ["r²SCAN single point (18 atoms, 75 k-points, spin-polarised): 47 s on 4 vCPUs (AMD EPYC).", "r²SCAN single point, 2 runs (18 atoms, 486 k-points, spin-polarised): 46 to 55 s each on 16 vCPUs (AMD EPYC).", "r²SCAN single point with electric field gradients, 2 runs (18 atoms, spin-polarised): 50 s (486 k-points) and 69 s (980 k-points) on 16 vCPUs (AMD EPYC).", "Together these used 62 vCPU-minutes."]}}